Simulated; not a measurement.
{"formula": "YIn4", "space_group": "Imma", "property": "relaxed structure and formation energy", "method": {"name": "r²SCAN", "program": "dft", "known_error": "On alloys and other crystals with few anions or none in our tests, it missed measured formation enthalpies by 0.05 eV per atom and volumes by 1.5% on average. Its competing phases and elements may have used any of our builds. Put on one zero, their energies agreed within 0.13 meV per atom in nine of ten, but about one magnetic run in fifty ended in another state."}, "notes": ["The hull is built from a list of measured and predicted phases of these elements, in the same method. Most of those were relaxed by a learned potential and then loosely by DFT, which in a few left the potential's cell as it was.", "In our tests the cohesive energies of 22 transition metals missed by 0.4 eV per atom on average, and a compound carries its elements' errors in proportion.", "The states at the Fermi level are averaged over about 0.1 eV.", "A label such as In1 counts that element's sites, in the structure's order.", "The formation energy is relative to hcp Y (ferromagnetic in r²SCAN, unlike the real metal; the moments lower that metal by about 40 meV per Y atom) and tetragonal In.", "Our list of phases has no other structure of this formula, so none was compared."], "values": {"formation_energy_eV_per_atom": -0.363, "energy_above_hull_meV_per_atom": 59, "cohesive_energy_eV_per_atom": 3.11, "band_gap_eV": 0.0, "states_at_fermi_level_per_eV_per_atom": 0.34, "unenhanced_sommerfeld_coefficient_mJ_per_K2_per_mol_of_atoms": 0.81, "density_g_per_cm3": 7.27, "volume_Å3_per_atom": 25.03, "magnetic_order": "none", "dimensions_of_bonding": 3, "is_polar": false, "nearest_neighbours_Å": {"In–In": 2.92, "Y–In": 3.27}, "neighbours": {"Y": "13 In at 3.27 to 3.61 Å", "In1": "8 In (2 at 3.09, 2 at 3.32 and 4 at 3.37 Å) and 4 Y at 3.32 Å [cuboctahedron]", "In2": "10 In (4 at 3.21, 4 at 3.37 and 2 at 3.47 Å) and 3 Y (1 at 3.27 and 2 at 3.32 Å)", "In3": "8 In at 2.92 to 3.47 Å and 3 Y (2 at 3.31 and 1 at 3.61 Å)"}, "lowest_mixture_of_other_formulas": [{"formula": "YIn3", "space_group": "Pm-3m", "share_of_atoms": 0.8, "formation_energy_eV_per_atom": -0.528, "structure_is_from": "the Materials Project"}, {"formula": "In", "share_of_atoms": 0.2}], "energy_above_that_mixture_meV_per_atom": 59}, "structure": {"cell": {"a": 4.798, "b": 6.642, "c": 15.705}, "sites": [["Y", "4e", 0, 0.25, 0.3992], ["In", "4a", 0, 0, 0], ["In", "4e", 0, 0.25, 0.6071], ["In", "8h", 0, 0.0087, 0.8032]], "relaxed_in": "r²SCAN", "before_relaxation": {"source": "a guess, made by putting other elements into a structure that a learned potential had relaxed, and scaling its cell", "space_group": "Imma", "cell": {"a": 4.75, "b": 6.816, "c": 15.26}, "sites": [["Y", "4e", 0, 0.25, 0.3878], ["In", "4a", 0, 0, 0], ["In", "4e", 0, 0.25, 0.6041], ["In", "8h", 0, 0.0243, 0.8028]]}}, "notes_on_the_results": {"notes": ["DFT reaches this structure both by itself and after a learned potential has taken the relaxation's first steps. No distortion of lower symmetry was looked for, except any that an order of spins or orbitals brings, so the crystal may be unstable against one.", "No lower state came from starting with parallel or opposed spins."]}, "run_times": {"relaxation_and_ground_state": ["The learned potential PET-MAD, first guess at the structure, which DFT may not use (10 atoms): 11 s on 4 vCPUs (AMD EPYC).", "r²SCAN single point, 6 runs (10 atoms): from 7 s (144 k-points, light settings) to 19 s (144 k-points, spin-polarised, light settings) on 4 vCPUs (AMD EPYC), summing to 76 s.", "r²SCAN single point, 5 runs: from 7 s to 14 s (both of those: 20 atoms, 72 k-points, spin-polarised, light settings) on 16 vCPUs (AMD EPYC), summing to 50 s.", "r²SCAN relaxation (10 atoms, 200 k-points, 9 steps): 14 s on 16 vCPUs (AMD EPYC).", "r²SCAN relaxation (10 atoms, 64 k-points, 5 steps): 12 s on 4 vCPUs (AMD EPYC).", "r²SCAN single point with band energies (10 atoms, 200 k-points, bands at 175 k-points): 11 s on 16 vCPUs (AMD EPYC).", "Together these used 27 vCPU-minutes."]}}